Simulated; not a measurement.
{"formula": "Mg3P2", "space_group": "Ia-3", "property": "point defect", "of": {"defect": "Li on Mg's site"}, "method": {"name": "HSE06 supercell at one k-point, with the atoms held where r²SCAN left them after a search in PBEsol, and corrected for its size", "program": "VASP 6.6.1, with our DFT code for the band gap and the permittivities, and pydefect 0.10.1 for the correction", "known_error": "Only two deep acceptors' levels were checked, which were 0.06 and 0.13 eV deeper than measured; it binds localised holes less deeply than our study in r²SCAN, by up to 2 eV in the widest gaps."}, "notes": ["This Li has no valence electron left to give once the defect's charge is −1, so at +3 the further holes are on the host's atoms. Only the nearest neighbours are listed, so longer bonds may be left out.", "The remaining notes are on the crystal's structure and ground state.", "The gap in r²SCAN is typically 20 to 30% too narrow, by our tests."], "caution": "Some of these results are doubtful; see the notes after them.", "structure": {"cell": {"a": 12.011}, "sites": [["Mg", "48e", 0.1038, 0.1362, 0.6299], ["P", "8a", 0, 0, 0], ["P", "24d", 0.2737, 0, 0.25]], "relaxed_in": "r²SCAN", "starting_structure": "a measured one from the Crystallography Open Database"}, "values": {"host_band_gap_eV": 2.24, "stable_charges": null, "transition_levels": [{"charges": "+3/0", "above_valence_band_eV": null, "below_conduction_band_eV": null}, {"charges": "0/-1", "above_valence_band_eV": null, "below_conduction_band_eV": null}]}, "ground_state": {"method": "r²SCAN", "program": "our DFT code", "energy_above_hull_meV_per_atom": 0, "magnetic_order": "none"}, "notes_on_the_results": {"notes": ["Charges from +3 to −1 were calculated, in a supercell of 80 atoms whose images lie 12.0 Å apart. There, at one mean-value k-point, away from Γ, VASP relaxed 19 defect structures with PBEsol, and then, with r²SCAN, the best at each charge that the defect held. A relaxation stops, often at its first step in the second functional, once it is predicted to gain under 4 meV more in the first or 8 meV in the second, and that gain is counted. One that runs out of steps may have up to 50 meV left. The size correction (after Kumagai and Oba) uses a static permittivity of 11.0.", "VASP then ran HSE06 on four of the defect's structures and on the perfect cell, with the atoms held. Those are the states that were stable in r²SCAN or might become so, and the hybrid hasn't tested any other charge. The valence-band top is the perfect cell's highest level, moved by r²SCAN's step from its k-point to the true top, and the gap of 2.2 eV is HSE06's by our DFT code.", "As the Fermi level rises through the gap, the defect's charge seems to go from +3 to 0, then −1. (+3/0) isn't settled: at a charge of 0, the study in r²SCAN, with self-interaction taken out, traps its hole, and the hybrid binds it less than that study does, and by under 0.6 eV if at all, on a structure from that study. The charge of +3 may not be stable at all, since the state at a charge of 0 may lie lower. (0/−1) isn't settled: at a charge of 0, the study in r²SCAN, with self-interaction taken out, traps its hole, and the hybrid binds it less than that study does, and by under 0.6 eV if at all, on a structure from that study. Whatever that state's energy, the charges +1 and −1 cross 0.10 eV above the valence-band top and 2.14 eV below the conduction-band bottom, so the acceptor level is at least that deep.", "Counting from the valence-band top, the study from r²SCAN's energies, in the same gap, has (+3/0) unsettled at 0.05 eV; (0/−1) at 0.33 eV. That study's energy at a charge of 0 isn't plain r²SCAN's, whose self-interaction tends to spread a carrier. The trapped hole's energy is taken from its orbital, as calculated in the same structure without that carrier.", "At a charge of −1, it has 4 P at 2.53 to 2.66 Å, where Mg had 4 P at 2.53 to 2.63 Å. At a charge of +3, it has 4 P at 2.47 to 2.74 Å and 1 Mg at 2.93 Å, where Mg had 4 P at 2.53 to 2.63 Å, and lies 0.3 Å off the site, and one P atom has moved 2.4 Å off its site, and two P have formed a bond of 2.27 Å.", "With self-interaction taken out, the study in r²SCAN traps a hole 0.33 eV from the valence-band top, at a charge of 0. Methods can differ by half an eV or more on such a carrier, even on one structure.", "These further numbers aren't settled. A state at a charge of 0 isn't counted, since a carrier is bound less than in r²SCAN with its self-interaction taken out. If it is counted, then by HSE06's own states, at +3, +1, 0 and −1, the metastable (0/−1) lies 0.13 eV above the valence-band top, and (+3/−1) lies 0.15 eV above the valence-band top. The energy of so spread a hole depends on the cell. At its one k-point, the perfect crystal's highest filled level lies 0.06 eV below the valence-band top, and the hole gains up to 0.08 eV by exchange with itself."]}, "run_times": {"this_property": ["Our DFT code, r²SCAN single point (40 atoms, 3×3×3 k-mesh): 14 s on 4 vCPUs (AMD EPYC).", "Our DFT code, HSE06 single point (40 atoms, 3×3×3 k-mesh): 93 s on 32 vCPUs (AMD EPYC).", "Our DFT code, r²SCAN single point with band energies (40 atoms, 3×3×3 k-mesh, bands at 4 k-points): 8 s on 16 vCPUs (AMD EPYC).", "Our DFT code, r²SCAN DFPT Γ-point phonons, permittivity and Born charges with their ground state (40 atoms, 3×3×3 k-mesh, further k-points of its own for the field's response): 2.4 min on 16 vCPUs (AMD EPYC).", "pydefect, finite-size charge corrections, 30 runs: 2 to 4 s each on 4 vCPUs, summing to 81 s.", "Its runs, timed or not, include those on the perfect crystal, and the semilocal search for the defect's structures."]}}